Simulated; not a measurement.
{"series": "On fluorinated β-Ga₂O₃(010), with 11.6 F per nm², TiL₄ hands one L to one Ga atom, and leaves with one of the surface's halogen atoms", "what_changes": "the ligand L", "about": "These values are gathered from the members' own records, and the series may have further members that aren't given here. A pair of members is compared in the methods that have both. The methods disagree on it if two put it in opposite orders, each by more than any stated margin, and it's otherwise too close to tell if one is within that margin. Signs are counted likewise. A percentage is null where the mean size is within the margin. Agreement between methods doesn't show that they're right.", "quantities": [{"quantity": "the barrier from the lowest earlier minimum on the surface to the saddle, in eV", "methods_and_checks": ["A model of a step in thermal atomic layer etching. Materials and reagents are varied systematically, so this pair needn't be a known or workable etch. A star marks what is bound to the surface. Each gas is the one written molecule, though some would condense or form dimers, as those of Al and Ga do strongly. Plane-wave PAW DFT on slabs in the DFT code, with no zero-point terms. A learned potential proposed the structures, r²SCAN+rVV10 converged them, and any other method is a single point on those. This sort missed our check against the temperatures at which chlorosilanes begin to exchange Cl for F on fluoride powders, which tests only an order. Over 14 cases, the path's highest point over the free reagent in r²SCAN+rVV10 put 16 of 22 like pairs (73%) in the measured order, where the mark was 75% and chance gives 50%. No other reagent or sort of surface was tested. Si(CH₃)₄, which doesn't react, lay above SiCl₄ on 5 of the 5 fluorides that have both values, where the mark was 5 of 6. No single step's measured barrier was found. RPBE has no dispersion term, so can put a state that dispersion binds, as it does a large adsorbed molecule, far too high. The methods' agreement is therefore also counted without it. A search with twice the effort and another seed led DFT to a highest saddle or a product over 0.1 eV lower in 8 of 28 repeated cases (by up to 1.19 eV), and to another sort of outcome in 3. On bare oxides alone, it found a lower one in 4 of 7. "], "members": [{"member": "Br", "note": "F* + TiBr₄ → Br* + TiFBr₃. Ti goes to a bridging F of the same Ga atom. The Ti–F bond is already made at the path's start, and its forming may have a barrier. In r²SCAN+rVV10 this path's own products lie 0.3 eV above the saddle. No path was converged up to one of its minima, so a higher saddle may lie there. It's on the prepared surface, which can rebuild to a lower form. Its own record lists a doubt. Its saddle is very loose, or another motion's.", "r²SCAN+rVV10": 0.49, "HSE06-D3(BJ)": 0.39, "rev-vdW-DF2": 0.45, "RPBE": 0.15, "ωB97M-V": 0.51}, {"member": "Cl", "note": "F* + TiCl₄ → Cl* + TiFCl₃. Ti goes to a bridging F of the same Ga atom. The Ti–F bond is already made at the path's start, and its forming may have a barrier. In r²SCAN+rVV10 this path's own products lie 0.4 eV above the saddle. No path was converged up to one of its minima, so a higher saddle may lie there. It's on the prepared surface, which can rebuild to a lower form. Its own record lists a doubt. Its saddle is very loose, or another motion's.", "r²SCAN+rVV10": 0.53, "HSE06-D3(BJ)": 0.41, "rev-vdW-DF2": 0.49, "RPBE": 0.21, "ωB97M-V": 0.54}, {"member": "NMe₂", "note": "F* + Ti(NMe₂)₄ → NMe₂* + TiF(NMe₂)₃. NMe₂ is dimethylamide. Ti goes to a bridging F of the same Ga atom. The Ti–F bond is already made at the path's start, and its forming may have a barrier. In r²SCAN+rVV10 this path's own products lie 0.4 eV above the saddle. No path was converged up to one of its minima, so a higher saddle may lie there. It's on the prepared surface, which can rebuild to a lower form. Its saddle is very loose, or another motion's."}], "agreement": {"margin": 0.03, "all methods but RPBE": {"on_each_member's_sign": {"agree": 2, "disagree": 0}, "on_each_pair's_order": {"agree": 0, "disagree": 0, "too_close_to_tell": 1}}, "all methods": {"on_each_member's_sign": {"agree": 2, "disagree": 0}, "on_each_pair's_order": {"agree": 0, "disagree": 0, "too_close_to_tell": 1}}, "HSE06-D3(BJ) against r²SCAN+rVV10": {"on_each_member's_sign": {"agree": 2, "disagree": 0}, "on_each_pair's_order": {"agree": 0, "disagree": 0, "too_close_to_tell": 1}, "mean_difference": -0.11, "mean_absolute_difference_as_percent_of_the_mean_size": 21.6, "mean_absolute_difference_in_changes_between_members_as_percent_of_their_mean_size": 50.0}, "rev-vdW-DF2 against r²SCAN+rVV10": {"on_each_member's_sign": {"agree": 2, "disagree": 0}, "on_each_pair's_order": {"agree": 1, "disagree": 0}, "mean_difference": -0.04, "mean_absolute_difference_as_percent_of_the_mean_size": 7.8, "mean_absolute_difference_in_changes_between_members_as_percent_of_their_mean_size": 0.0}, "ωB97M-V against r²SCAN+rVV10": {"on_each_member's_sign": {"agree": 2, "disagree": 0}, "on_each_pair's_order": {"agree": 0, "disagree": 0, "too_close_to_tell": 1}, "mean_difference": 0.015, "mean_absolute_difference_as_percent_of_the_mean_size": 2.9, "mean_absolute_difference_in_changes_between_members_as_percent_of_their_mean_size": 25.0}, "RPBE against r²SCAN+rVV10": {"on_each_member's_sign": {"agree": 2, "disagree": 0}, "on_each_pair's_order": {"agree": 1, "disagree": 0}, "mean_difference": -0.33, "mean_absolute_difference_as_percent_of_the_mean_size": 64.7, "mean_absolute_difference_in_changes_between_members_as_percent_of_their_mean_size": 50.0}}}, {"quantity": "the largest rise on the whole way from the reactants to the products, any desorption included, in eV", "methods_and_checks": ["A model of a step in thermal atomic layer etching. Materials and reagents are varied systematically, so this pair needn't be a known or workable etch. A star marks what is bound to the surface. Each gas is the one written molecule, though some would condense or form dimers, as those of Al and Ga do strongly. Plane-wave PAW DFT on slabs in the DFT code, with no zero-point terms. A learned potential proposed the structures, r²SCAN+rVV10 converged them, and any other method is a single point on those. This sort missed our check against the temperatures at which chlorosilanes begin to exchange Cl for F on fluoride powders, which tests only an order. Over 14 cases, the path's highest point over the free reagent in r²SCAN+rVV10 put 16 of 22 like pairs (73%) in the measured order, where the mark was 75% and chance gives 50%. No other reagent or sort of surface was tested. Si(CH₃)₄, which doesn't react, lay above SiCl₄ on 5 of the 5 fluorides that have both values, where the mark was 5 of 6. No single step's measured barrier was found. RPBE has no dispersion term, so can put a state that dispersion binds, as it does a large adsorbed molecule, far too high. The methods' agreement is therefore also counted without it. A search with twice the effort and another seed led DFT to a highest saddle or a product over 0.1 eV lower in 8 of 28 repeated cases (by up to 1.19 eV), and to another sort of outcome in 3. On bare oxides alone, it found a lower one in 4 of 7. "], "members": [{"member": "Br", "note": "F* + TiBr₄ → Br* + TiFBr₃. Ti goes to a bridging F of the same Ga atom. The Ti–F bond is already made at the path's start, and its forming may have a barrier. In r²SCAN+rVV10 this path's own products lie 0.3 eV above the saddle. No path was converged up to one of its minima, so a higher saddle may lie there. It's on the prepared surface, which can rebuild to a lower form. In r²SCAN+rVV10 it is the leaving molecule's desorption (with any later settling of the surface), after the exchange, from the most strongly bound state that a separate search found, into which no path was calculated. Along the path alone it's 1.27 eV. Its own record lists a doubt.", "r²SCAN+rVV10": 1.68, "HSE06-D3(BJ)": 1.65, "rev-vdW-DF2": 1.23, "RPBE": 0.22, "ωB97M-V": 1.61}, {"member": "Cl", "note": "F* + TiCl₄ → Cl* + TiFCl₃. Ti goes to a bridging F of the same Ga atom. The Ti–F bond is already made at the path's start, and its forming may have a barrier. In r²SCAN+rVV10 this path's own products lie 0.4 eV above the saddle. No path was converged up to one of its minima, so a higher saddle may lie there. It's on the prepared surface, which can rebuild to a lower form. In r²SCAN+rVV10 it is the leaving molecule's desorption (with any later settling of the surface), after the exchange, from the most strongly bound state that a separate search found, into which no path was calculated. Along the path alone it's 1.33 eV. Its own record lists a doubt.", "r²SCAN+rVV10": 1.5, "HSE06-D3(BJ)": 1.35, "rev-vdW-DF2": 1.0, "RPBE": 0.27, "ωB97M-V": 1.41}, {"member": "NMe₂", "note": "F* + Ti(NMe₂)₄ → NMe₂* + TiF(NMe₂)₃. NMe₂ is dimethylamide. Ti goes to a bridging F of the same Ga atom. The Ti–F bond is already made at the path's start, and its forming may have a barrier. In r²SCAN+rVV10 this path's own products lie 0.4 eV above the saddle. No path was converged up to one of its minima, so a higher saddle may lie there. Its saddle is very loose, or another motion's. It's on the prepared surface, which can rebuild to a lower form. In r²SCAN+rVV10 it is the leaving molecule's desorption (with any later settling of the surface), after the exchange, from the most strongly bound state that was found, into which no path was calculated. Along the path alone it's 1.94 eV. Its own record lists a doubt. ", "HSE06-D3(BJ)": 2.79, "rev-vdW-DF2": 2.4, "RPBE": 0.38}]}, {"quantity": "the saddle's energy from the gas, in eV", "methods_and_checks": ["A model of a step in thermal atomic layer etching. Materials and reagents are varied systematically, so this pair needn't be a known or workable etch. A star marks what is bound to the surface. Each gas is the one written molecule, though some would condense or form dimers, as those of Al and Ga do strongly. Plane-wave PAW DFT on slabs in the DFT code, with no zero-point terms. A learned potential proposed the structures, r²SCAN+rVV10 converged them, and any other method is a single point on those. This sort missed our check against the temperatures at which chlorosilanes begin to exchange Cl for F on fluoride powders, which tests only an order. Over 14 cases, the path's highest point over the free reagent in r²SCAN+rVV10 put 16 of 22 like pairs (73%) in the measured order, where the mark was 75% and chance gives 50%. No other reagent or sort of surface was tested. Si(CH₃)₄, which doesn't react, lay above SiCl₄ on 5 of the 5 fluorides that have both values, where the mark was 5 of 6. No single step's measured barrier was found. RPBE has no dispersion term, so can put a state that dispersion binds, as it does a large adsorbed molecule, far too high. The methods' agreement is therefore also counted without it. A search with twice the effort and another seed led DFT to a highest saddle or a product over 0.1 eV lower in 8 of 28 repeated cases (by up to 1.19 eV), and to another sort of outcome in 3. On bare oxides alone, it found a lower one in 4 of 7. "], "members": [{"member": "Br", "note": "F* + TiBr₄ → Br* + TiFBr₃. Ti goes to a bridging F of the same Ga atom. The Ti–F bond is already made at the path's start, and its forming may have a barrier. In r²SCAN+rVV10 this path's own products lie 0.3 eV above the saddle. No path was converged up to one of its minima, so a higher saddle may lie there. It's on the prepared surface, which can rebuild to a lower form. Its own record lists a doubt. Its saddle is very loose, or another motion's.", "r²SCAN+rVV10": -1.07, "HSE06-D3(BJ)": -1.23, "rev-vdW-DF2": -0.77, "RPBE": 0.22, "ωB97M-V": -1.01}, {"member": "Cl", "note": "F* + TiCl₄ → Cl* + TiFCl₃. Ti goes to a bridging F of the same Ga atom. The Ti–F bond is already made at the path's start, and its forming may have a barrier. In r²SCAN+rVV10 this path's own products lie 0.4 eV above the saddle. No path was converged up to one of its minima, so a higher saddle may lie there. It's on the prepared surface, which can rebuild to a lower form. Its own record lists a doubt. Its saddle is very loose, or another motion's.", "r²SCAN+rVV10": -0.97, "HSE06-D3(BJ)": -1.06, "rev-vdW-DF2": -0.65, "RPBE": 0.27, "ωB97M-V": -0.9}, {"member": "NMe₂", "note": "F* + Ti(NMe₂)₄ → NMe₂* + TiF(NMe₂)₃. NMe₂ is dimethylamide. Ti goes to a bridging F of the same Ga atom. The Ti–F bond is already made at the path's start, and its forming may have a barrier. In r²SCAN+rVV10 this path's own products lie 0.4 eV above the saddle. No path was converged up to one of its minima, so a higher saddle may lie there. It's on the prepared surface, which can rebuild to a lower form. Its saddle is very loose, or another motion's."}], "agreement": {"margin": 0.03, "all methods but RPBE": {"on_each_member's_sign": {"agree": 2, "disagree": 0}, "on_each_pair's_order": {"agree": 1, "disagree": 0}}, "all methods": {"on_each_member's_sign": {"agree": 0, "disagree": 2}, "on_each_pair's_order": {"agree": 1, "disagree": 0}}, "HSE06-D3(BJ) against r²SCAN+rVV10": {"on_each_member's_sign": {"agree": 2, "disagree": 0}, "on_each_pair's_order": {"agree": 1, "disagree": 0}, "mean_difference": -0.125, "mean_absolute_difference_as_percent_of_the_mean_size": 12.3, "mean_absolute_difference_in_changes_between_members_as_percent_of_their_mean_size": 70.0}, "rev-vdW-DF2 against r²SCAN+rVV10": {"on_each_member's_sign": {"agree": 2, "disagree": 0}, "on_each_pair's_order": {"agree": 1, "disagree": 0}, "mean_difference": 0.31, "mean_absolute_difference_as_percent_of_the_mean_size": 30.4, "mean_absolute_difference_in_changes_between_members_as_percent_of_their_mean_size": 20.0}, "ωB97M-V against r²SCAN+rVV10": {"on_each_member's_sign": {"agree": 2, "disagree": 0}, "on_each_pair's_order": {"agree": 1, "disagree": 0}, "mean_difference": 0.065, "mean_absolute_difference_as_percent_of_the_mean_size": 6.4, "mean_absolute_difference_in_changes_between_members_as_percent_of_their_mean_size": 10.0}, "RPBE against r²SCAN+rVV10": {"on_each_member's_sign": {"agree": 0, "disagree": 2}, "on_each_pair's_order": {"agree": 1, "disagree": 0}, "mean_difference": 1.27, "mean_absolute_difference_as_percent_of_the_mean_size": 124.0, "mean_absolute_difference_in_changes_between_members_as_percent_of_their_mean_size": 50.0}}}, {"quantity": "the adsorption energy, in eV", "methods_and_checks": ["A model of a step in thermal atomic layer etching. Materials and reagents are varied systematically, so this pair needn't be a known or workable etch. A star marks what is bound to the surface. Each gas is the one written molecule, though some would condense or form dimers, as those of Al and Ga do strongly. Plane-wave PAW DFT on slabs in the DFT code, with no zero-point terms. A learned potential proposed the structures, r²SCAN+rVV10 converged them, and any other method is a single point on those. This sort missed our check against the temperatures at which chlorosilanes begin to exchange Cl for F on fluoride powders, which tests only an order. Over 14 cases, the path's highest point over the free reagent in r²SCAN+rVV10 put 16 of 22 like pairs (73%) in the measured order, where the mark was 75% and chance gives 50%. No other reagent or sort of surface was tested. Si(CH₃)₄, which doesn't react, lay above SiCl₄ on 5 of the 5 fluorides that have both values, where the mark was 5 of 6. No single step's measured barrier was found. RPBE has no dispersion term, so can put a state that dispersion binds, as it does a large adsorbed molecule, far too high. The methods' agreement is therefore also counted without it. A search with twice the effort and another seed led DFT to a highest saddle or a product over 0.1 eV lower in 8 of 28 repeated cases (by up to 1.19 eV), and to another sort of outcome in 3. On bare oxides alone, it found a lower one in 4 of 7. "], "members": [{"member": "Br", "note": "F* + TiBr₄ → Br* + TiFBr₃. The gas is bound as an adduct, by its Ti to the surface's F. It's on the prepared surface, which can rebuild to a lower form. Its own record lists a doubt.", "r²SCAN+rVV10": -1.57, "HSE06-D3(BJ)": -1.62, "rev-vdW-DF2": -1.22, "RPBE": 0.07, "ωB97M-V": -1.52}, {"member": "Cl", "note": "F* + TiCl₄ → Cl* + TiFCl₃. The gas is bound as an adduct, by its Ti to the surface's F. It's on the prepared surface, which can rebuild to a lower form. Its own record lists a doubt.", "r²SCAN+rVV10": -1.5, "HSE06-D3(BJ)": -1.46, "rev-vdW-DF2": -1.14, "RPBE": 0.06, "ωB97M-V": -1.44}, {"member": "NMe₂", "note": "F* + Ti(NMe₂)₄ → NMe₂* + TiF(NMe₂)₃. NMe₂ is dimethylamide. The gas is bound as an adduct, by its Ti to the surface's F. It's on the prepared surface, which can rebuild to a lower form. Its own record lists a doubt.", "r²SCAN+rVV10": -3.68, "HSE06-D3(BJ)": -3.42, "rev-vdW-DF2": -3.04, "RPBE": -0.28}], "agreement": {"margin": 0.03, "all methods but RPBE": {"on_each_member's_sign": {"agree": 3, "disagree": 0}, "on_each_pair's_order": {"agree": 3, "disagree": 0}}, "all methods": {"on_each_member's_sign": {"agree": 1, "disagree": 2}, "on_each_pair's_order": {"agree": 2, "disagree": 0, "too_close_to_tell": 1}}, "HSE06-D3(BJ) against r²SCAN+rVV10": {"on_each_member's_sign": {"agree": 3, "disagree": 0}, "on_each_pair's_order": {"agree": 3, "disagree": 0}, "mean_difference": 0.0833, "mean_absolute_difference_as_percent_of_the_mean_size": 5.2, "mean_absolute_difference_in_changes_between_members_as_percent_of_their_mean_size": 14.2}, "rev-vdW-DF2 against r²SCAN+rVV10": {"on_each_member's_sign": {"agree": 3, "disagree": 0}, "on_each_pair's_order": {"agree": 3, "disagree": 0}, "mean_difference": 0.45, "mean_absolute_difference_as_percent_of_the_mean_size": 20.0, "mean_absolute_difference_in_changes_between_members_as_percent_of_their_mean_size": 13.3}, "ωB97M-V against r²SCAN+rVV10": {"on_each_member's_sign": {"agree": 2, "disagree": 0}, "on_each_pair's_order": {"agree": 1, "disagree": 0}, "mean_difference": 0.055, "mean_absolute_difference_as_percent_of_the_mean_size": 3.6, "mean_absolute_difference_in_changes_between_members_as_percent_of_their_mean_size": 14.3}, "RPBE against r²SCAN+rVV10": {"on_each_member's_sign": {"agree": 1, "disagree": 2}, "on_each_pair's_order": {"agree": 2, "disagree": 0, "too_close_to_tell": 1}, "mean_difference": 2.2, "mean_absolute_difference_as_percent_of_the_mean_size": 97.8, "mean_absolute_difference_in_changes_between_members_as_percent_of_their_mean_size": 84.4}}}, {"quantity": "the reaction energy, in eV", "methods_and_checks": ["A model of a step in thermal atomic layer etching. Materials and reagents are varied systematically, so this pair needn't be a known or workable etch. A star marks what is bound to the surface. Each gas is the one written molecule, though some would condense or form dimers, as those of Al and Ga do strongly. Plane-wave PAW DFT on slabs in the DFT code, with no zero-point terms. A learned potential proposed the structures, r²SCAN+rVV10 converged them, and any other method is a single point on those. This sort missed our check against the temperatures at which chlorosilanes begin to exchange Cl for F on fluoride powders, which tests only an order. Over 14 cases, the path's highest point over the free reagent in r²SCAN+rVV10 put 16 of 22 like pairs (73%) in the measured order, where the mark was 75% and chance gives 50%. No other reagent or sort of surface was tested. Si(CH₃)₄, which doesn't react, lay above SiCl₄ on 5 of the 5 fluorides that have both values, where the mark was 5 of 6. No single step's measured barrier was found. RPBE has no dispersion term, so can put a state that dispersion binds, as it does a large adsorbed molecule, far too high. The methods' agreement is therefore also counted without it. A search with twice the effort and another seed led DFT to a highest saddle or a product over 0.1 eV lower in 8 of 28 repeated cases (by up to 1.19 eV), and to another sort of outcome in 3. On bare oxides alone, it found a lower one in 4 of 7. "], "members": [{"member": "Br", "note": "F* + TiBr₄ → Br* + TiFBr₃. It's on the prepared surface, which can rebuild to a lower form. Its own record lists a doubt.", "r²SCAN+rVV10": -0.77, "HSE06-D3(BJ)": -0.87, "rev-vdW-DF2": -0.76, "RPBE": -0.6, "ωB97M-V": -0.8}, {"member": "Cl", "note": "F* + TiCl₄ → Cl* + TiFCl₃. It's on the prepared surface, which can rebuild to a lower form. Its own record lists a doubt.", "r²SCAN+rVV10": -0.6, "HSE06-D3(BJ)": -0.67, "rev-vdW-DF2": -0.59, "RPBE": -0.47, "ωB97M-V": -0.63}, {"member": "NMe₂", "note": "F* + Ti(NMe₂)₄ → NMe₂* + TiF(NMe₂)₃. NMe₂ is dimethylamide. It's on the prepared surface, which can rebuild to a lower form. Its own record lists a doubt.", "r²SCAN+rVV10": -1.74, "HSE06-D3(BJ)": -1.71, "rev-vdW-DF2": -1.77, "RPBE": -1.37}], "agreement": {"margin": 0.03, "all methods but RPBE": {"on_each_member's_sign": {"agree": 3, "disagree": 0}, "on_each_pair's_order": {"agree": 3, "disagree": 0}}, "all methods": {"on_each_member's_sign": {"agree": 3, "disagree": 0}, "on_each_pair's_order": {"agree": 3, "disagree": 0}}, "HSE06-D3(BJ) against r²SCAN+rVV10": {"on_each_member's_sign": {"agree": 3, "disagree": 0}, "on_each_pair's_order": {"agree": 3, "disagree": 0}, "mean_difference": -0.0467, "mean_absolute_difference_as_percent_of_the_mean_size": 6.4, "mean_absolute_difference_in_changes_between_members_as_percent_of_their_mean_size": 11.4}, "rev-vdW-DF2 against r²SCAN+rVV10": {"on_each_member's_sign": {"agree": 3, "disagree": 0}, "on_each_pair's_order": {"agree": 3, "disagree": 0}, "mean_difference": -0.00333, "mean_absolute_difference_as_percent_of_the_mean_size": 1.6, "mean_absolute_difference_in_changes_between_members_as_percent_of_their_mean_size": 3.5}, "ωB97M-V against r²SCAN+rVV10": {"on_each_member's_sign": {"agree": 2, "disagree": 0}, "on_each_pair's_order": {"agree": 1, "disagree": 0}, "mean_difference": -0.03, "mean_absolute_difference_as_percent_of_the_mean_size": 4.4, "mean_absolute_difference_in_changes_between_members_as_percent_of_their_mean_size": 0.0}, "RPBE against r²SCAN+rVV10": {"on_each_member's_sign": {"agree": 3, "disagree": 0}, "on_each_pair's_order": {"agree": 3, "disagree": 0}, "mean_difference": 0.223, "mean_absolute_difference_as_percent_of_the_mean_size": 21.5, "mean_absolute_difference_in_changes_between_members_as_percent_of_their_mean_size": 21.1}}}]}